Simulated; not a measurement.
{"formula": "Ag2CdSnS4", "space_group": "Pc", "property": "point defect", "of": {"defect": "Al on Sn's site"}, "method": {"name": "HSE06 supercell at one k-point, with the atoms held where r²SCAN+rVV10 left them after a search in PBEsol, and corrected for its size", "program": "VASP 6.6.1, with our DFT code for the band gap and the permittivities, and pydefect 0.10.1 for the correction"}, "notes": ["Charges from +1 to −1 were calculated, in a supercell of 48 atoms whose images lie 9.7 Å apart. There, at one mean-value k-point, away from Γ, VASP relaxed eleven defect structures with PBEsol, and then, with r²SCAN+rVV10, the best at each charge that the defect held. A relaxation stops, often at its first step in the second functional, once it is predicted to gain under 4 meV more in the first or 8 meV in the second, and that gain is counted. One that runs out of steps may have up to 50 meV left. The size correction (after Kumagai and Oba) uses a static permittivity of 9.1 to 9.5 by axis.", "Only the nearest neighbours are listed, so longer bonds may be left out.", "The remaining notes are on the crystal's structure and ground state.", "r²SCAN+rVV10 puts Cu's and Ag's filled d levels too high, so such a compound's gap is typically 0.6 to 1.1 eV too narrow, and can close."], "caution": "Some of these results are doubtful; see the notes after them.", "values": {"host_band_gap_eV": 1.58, "stable_charges": [0, -1], "transition_levels": [{"charges": "0/-1", "above_valence_band_eV": 0.15, "below_conduction_band_eV": 1.43}]}, "structure": {"cell": {"a": 6.73, "b": 7.037, "c": 10.608, "beta": 129.5}, "sites": [["Ag", "2a", 0, 0.1566, 0], ["Ag", "2a", 0.2629, 0.3293, 0.7515], ["Cd", "2a", 0.7474, 0.324, 0.2448], ["Sn", "2a", 0.4981, 0.1742, 0.4981], ["S", "2a", 0.1353, 0.3306, 0.2552], ["S", "2a", 0.3736, 0.1474, 0.9961], ["S", "2a", 0.6271, 0.3324, 0.7421], ["S", "2a", 0.8579, 0.1781, 0.5]], "relaxed_in": "r²SCAN+rVV10", "starting_structure": "a calculated one from the Open Quantum Materials Database"}, "ground_state": {"method": "r²SCAN+rVV10", "program": "our DFT code", "energy_above_hull_meV_per_atom": 6, "magnetic_order": "none"}, "notes_on_the_results": {"notes": ["VASP then ran HSE06 on three of the defect's structures and on the perfect cell, with the atoms held. Those are the states that were stable in r²SCAN or might become so, and the hybrid hasn't tested any other charge. The valence-band top is the perfect cell's highest level, moved by r²SCAN's step from its k-point to the true top, and the gap of 1.6 eV is HSE06's by our DFT code. These values leave out spin–orbit coupling, which narrows the ground state's gap by 0.02 eV.", "As the Fermi level rises through the gap, the defect's charge goes from 0 to −1. (0/−1) lies 0.15 eV above the valence-band top and 1.43 eV below the conduction-band bottom. No positive state was found to be stable in the gap (though the crossing (+1/0) lies only 0.27 eV inside the valence band).", "Counting from the valence-band top, the study from r²SCAN+rVV10's energies, in the same gap, has (0/−1) at 0.48 eV. Not all of that study's levels are settled.", "At a charge of −1, it has 4 S at 2.25 Å, where Sn had 4 S at 2.41 Å. At a charge of 0, with one unpaired electron and 38% of the atoms' spin on three S and two Ag, it has 4 S at 2.26 Å, where Sn had 4 S at 2.41 Å."], "on_the_method": {"known_error": "Only two deep acceptors' levels were checked, which were 0.06 and 0.13 eV deeper than measured."}}, "run_times": {"this_property": ["Our DFT code, r²SCAN single point (16 atoms, 36 k-points): 19 s on 4 vCPUs (AMD EPYC).", "Our DFT code, r²SCAN single point (16 atoms, 96 k-points): 12 s on 16 vCPUs (AMD EPYC).", "Our DFT code, r²SCAN single point with band energies (16 atoms, 72 k-points, bands at 127 k-points): 30 s on 16 vCPUs (AMD EPYC).", "Our DFT code, r²SCAN single point with band energies, 2 runs (16 atoms): 30 s (54 k-points, bands at 4 k-points) and 36 s (72 k-points, bands at 5 k-points) on 4 vCPUs (AMD EPYC).", "Our DFT code, HSE06 single point (16 atoms, 54 k-points): 2.7 min on 32 vCPUs (AMD EPYC).", "Our DFT code, r²SCAN DFPT Γ-point phonons, permittivity and Born charges with their ground state (16 atoms, 72 k-points, 294-point k-mesh for the density and further k-points of its own for the field's response): 7.8 min on 16 vCPUs (AMD EPYC).", "pydefect, finite-size charge corrections, 18 runs: 2 to 3 s each on 4 vCPUs (AMD EPYC), summing to 42 s.", "Its runs, timed or not, include those on the perfect crystal, and the semilocal search for the defect's structures."]}}